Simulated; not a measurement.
{"formula": "BaGeS3", "space_group": "P2_1/c", "property": "orbital make-up of the electronic states", "method": {"name": "r²SCAN+rVV10, with Löwdin's projections of the states", "program": "our DFT code", "known_error": "In our tests on 61 crystals, our DFT code and VASP agreed within 0.05 eV on a centre and 1 point on a share nine times in ten, but another choice of orbitals often changes a share by 10 to 60% of itself, and typically moves a centre by 0.1 eV, or by 0.3 for an early metal's d and 0.7 for a metal's p."}, "notes": ["Our DFT code projects the states on free atoms' orbitals, made orthogonal by Löwdin's method, and our own script averages over energy, so counts and shares are approximate.", "A shell's centre is the mean energy of the middle 80% of its filled states, over all its element's atoms, and its marks are the means around their 10% and 90% points. Its count includes its share of the bonds, so a formally empty shell has one too.", "Energies are from the valence-band top, and states are counted down to −17 eV. A shell may have gaps between its marks, so its centre is a mean and needn't be a level. Weight in a distant band can pull a mark far out, and the centre too.", "The shares of the highest filled and the lowest empty state are means over any states that are degenerate with them. Those within 0.3 eV can differ, since a flatter band nearby can outweigh that state.", "The rest of the states lies in shells that aren't named, such as most elements' outer s, or in no orbital, as between the atoms. Most metals' empty p shells aren't projected on, so their neighbours' counts and shares take in part of that weight.", "The empty d shell of Ba is projected on for the shares, and not for the counts.", "The d shell of Ba is wide enough to take in part of the neighbours' states, so its weight in the filled states can be too high.", "These states are calculated without spin–orbit coupling, which would split Ba 5p.", "The remaining notes are on the crystal's structure and ground state.", "A crystal with this formula and space group has been made, but this one began from another, predicted structure, and needn't have the same arrangement of atoms.", "The gap in r²SCAN+rVV10 is typically 20 to 30% too narrow, by our tests."], "structure": {"cell": {"a": 7.46, "b": 10.92, "c": 6.703, "beta": 105.8}, "sites": [["Ba", "4e", 0.1849, 0.0826, 0.3262], ["Ge", "4e", 0.301, 0.694, 0.4599], ["S", "4e", 0.0585, 0.6866, 0.8859], ["S", "4e", 0.2358, 0.5042, 0.3892], ["S", "4e", 0.4962, 0.7209, 0.7889]], "relaxed_in": "r²SCAN+rVV10", "starting_structure": "a calculated one from the Open Quantum Materials Database"}, "values": {"filled_shells": {"Ba 5p": {"electrons_per_atom": 6.0, "centre_eV": -12.22, "lower_mark_eV": -13.0, "upper_mark_eV": -11.5}, "Ge 4s": {"electrons_per_atom": 1.2, "centre_eV": -10.07, "lower_mark_eV": -14.5, "upper_mark_eV": -6.2}, "Ge 4p": {"electrons_per_atom": 2.2, "centre_eV": null, "lower_mark_eV": null, "upper_mark_eV": -2.7}, "S 3p": {"electrons_per_atom": 4.8, "centre_eV": -2.15, "lower_mark_eV": -5.3, "upper_mark_eV": -0.6}}, "shares_within_0.3_eV_of_the_valence_band_top_percent": {"S 3p": 92, "Ba 5d": 4, "Ge 4p": 1, "the rest": 2}, "shares_within_0.3_eV_of_the_conduction_band_bottom_percent": {"S 3p": 37, "Ge 4s": 30, "Ba 5d": 15, "Ge 4p": 3, "the rest": 15}, "shares_of_the_highest_filled_state_percent": {"S 3p": 93, "Ba 5d": 3, "Ge 4s": 1, "Ge 4p": 1, "the rest": 2}, "shares_of_the_lowest_empty_state_percent": {"S 3p": 37, "Ge 4s": 31, "Ba 5d": 17, "Ge 4p": 1, "the rest": 14}}, "ground_state": {"method": "r²SCAN+rVV10", "program": "our DFT code", "energy_above_hull_meV_per_atom": 34, "magnetic_order": "none"}, "notes_on_the_results": {"notes": ["Part of Ge 4p lies far down, among the s bands, which pull its lower mark down to −13.0 eV, and can pull its centre too, which comes out at −6.37 eV, so neither is given as a value.", "The highest energy at which Ba 5p holds most of the states is −11.85 eV, with no empty range between that and the next filled states.", "The remaining notes are on the crystal's structure and ground state.", "The crystal lies 34 meV per atom above another structure of this formula, one from the Materials Project in space group P2_1/c too but with its atoms arranged differently."]}, "run_times": {"this_property": ["Our DFT code, r²SCAN+rVV10 single point with density of states, 2 runs (20 atoms, 48 k-points, 360-point k-mesh for the density of states): 57 s each on 16 vCPUs (AMD EPYC).", "Of these, the runs added for the analysis of the shells (methods run: r²SCAN+rVV10) used 15 vCPU-minutes.", "Of these, the runs added for the analysis of the band edges (methods run: r²SCAN+rVV10) used 15 vCPU-minutes.", "A calculation may also rest on runs that weren't added for it."]}}